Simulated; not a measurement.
{"formula": "Ta2CSe2", "space_group": "R-3m", "property": "plasma frequency and Fermi velocity", "method": {"name": "r²SCAN+rVV10", "program": "Our DFT code and BoltzTraP2 26.3.1", "known_error": "In our tests on 28 metals, its plasma frequencies missed the measured ones by 13% in the median and were mostly too high, most of all in the magnets Fe and FeSn, at 1.7 and 2.6 times the measured."}, "notes": ["BoltzTraP2 interpolated the bands from 264 irreducible k-points. The sums over the Fermi surface are at 300 K, without spin–orbit coupling. The plasma frequency is Drude's, unscreened. All electrons are taken to have one mean free path λ, which isn't calculated. Correlations that make electrons heavier are left out."], "values": {"plasma_frequency_eV": 3.25, "rms_fermi_velocity_1e5_m_per_s": 6.46, "resistivity_times_mean_free_path_1e-16_ohm_m2": 31.7, "lowest_plasma_frequency_eV": 1.08, "highest_plasma_frequency_eV": 3.91, "resistivity_times_mean_free_path_along_best_axis_1e-16_ohm_m2": 22.0, "resistivity_times_mean_free_path_along_worst_axis_1e-16_ohm_m2": 272}, "structure": {"cell": {"a": 3.322, "c": 27.351}, "sites": [["Ta", "6c", 0, 0, 0.3753], ["C", "3a", 0, 0, 0], ["Se", "6c", 0, 0, 0.2266]], "relaxed_in": "r²SCAN+rVV10", "starting_structure": "a calculated one from the Alexandria database"}, "ground_state": {"method": "r²SCAN+rVV10", "program": "our DFT code", "energy_above_hull_meV_per_atom": 0, "magnetic_order": "none"}, "notes_on_the_results": {"notes": ["The plasma frequency is 3.91 eV in the ab plane and 1.08 along c, with a root mean square of 3.25. On their own k-mesh, these sums have 0.17 states per eV and atom at the Fermi level.", "The resistivity times λ is 22.0 × 10⁻¹⁶ Ω m² in the ab plane and 272 along c, with a harmonic mean of 31.7.", "The remaining notes are on the crystal's structure and ground state.", "An estimate puts this formula's other structure higher. It rests on a stored DFT result in VASP's r²SCAN+rVV10, shifted by a fit to the scale of our DFT code's r²SCAN+rVV10. Only the shift depends on a structure that a learned potential relaxed."]}, "run_times": {"this_property": ["Our DFT code, r²SCAN+rVV10 single point with band energies, 2 runs (5 atoms, 675 k-points): 8 s (bands at 88 k-points) and 12 s (bands at 264 k-points) on 4 vCPUs (AMD EPYC).", "Our DFT code, r²SCAN+rVV10 single point with band energies (5 atoms, 675 k-points, bands at 320 k-points): 10 s on 16 vCPUs (AMD EPYC).", "BoltzTraP2, band interpolation and Boltzmann transport, 2 runs (5 atoms, 3 bands): 4 s (88 irreducible k-points) and 4 s (264 irreducible k-points) on 4 vCPUs (AMD EPYC).", "Together these used 4.5 vCPU-minutes."]}}